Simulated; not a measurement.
{"formula": "La2Sc2Ge2O", "space_group": "I4/mmm", "property": "relaxed structure and formation energy", "method": {"name": "r²SCAN", "program": "dft", "known_error": "On alloys and other crystals with few anions or none in our tests, it missed measured formation enthalpies by 0.05 eV per atom and volumes by 1.5% on average. Its competing phases and elements may have used one too. Put on one zero, their energies agreed within 0.13 meV per atom in nine of ten, but about one magnetic run in fifty ended in another state."}, "notes": ["A learned potential took the relaxation's first steps, and DFT finished it. No distortion of lower symmetry was looked for, except any that an order of spins or orbitals brings, so the crystal may be unstable against one.", "The hull is built from a list of measured and predicted phases of these elements, in the same method. Most of those were relaxed by a learned potential and then loosely by DFT, which in a few left the potential's cell as it was.", "In our tests the cohesive energies of 22 transition metals missed by 0.4 eV per atom on average, and a compound carries its elements' errors in proportion.", "The states at the Fermi level are averaged over about 0.1 eV.", "Our list of phases has no other structure of this formula, so none was compared.", "r²SCAN can give a metal moments that are too large, or that the real one lacks, and can choose the wrong order."], "values": {"formation_energy_eV_per_atom": -1.674, "energy_above_hull_meV_per_atom": 0, "cohesive_energy_eV_per_atom": 5.46, "band_gap_eV": 0.0, "states_at_fermi_level_per_eV_per_atom": 0.4, "unenhanced_sommerfeld_coefficient_mJ_per_K2_per_mol_of_atoms": 0.95, "density_g_per_cm3": 5.73, "volume_Å3_per_atom": 21.91, "magnetic_order": "ferromagnetic", "kind_of_order_is_decided_in_this_method": true, "net_moment_μB_per_formula_unit": 1.67, "dimensions_of_bonding": 3, "is_polar": false, "nearest_neighbours_Å": {"Sc–O": 2.16, "La–O": 2.85, "Sc–Ge": 2.93}, "neighbours": {"La": "1 O at 2.85 Å, 5 Ge (4 at 3.18 and 1 at 3.37 Å), 4 Sc at 3.58 Å and 4 La at 3.94 Å", "Sc": "2 O at 2.16 Å (180° apart), 4 Ge at 2.93 Å, 4 Sc at 3.06 Å and 4 La at 3.58 Å", "Ge": "4 Sc at 2.93 Å and 5 La (4 at 3.18 and 1 at 3.37 Å)", "O": "4 Sc at 2.16 Å and 2 La at 2.85 Å [OSc₄La₂ octahedron]"}, "shortest_distances_of_other_pairs_Å": {"Ge–Ge": 3.94}, "lowest_mixture_of_other_formulas": [{"formula": "LaScGe", "space_group": "I4/mmm", "share_of_atoms": 0.367, "formation_energy_eV_per_atom": -0.832, "structure_is_from": "the Materials Project"}, {"formula": "La4Ge3", "space_group": "I-43d", "share_of_atoms": 0.286, "formation_energy_eV_per_atom": -0.974, "structure_is_by_analogy": true}, {"formula": "Sc2O3", "space_group": "Ia-3", "share_of_atoms": 0.238, "formation_energy_eV_per_atom": -3.857, "structure_is_from": "the Materials Project"}, {"formula": "Sc5Ge3", "space_group": "P6_3/mcm", "share_of_atoms": 0.109, "formation_energy_eV_per_atom": -0.919, "structure_is_from": "the Materials Project"}], "energy_above_that_mixture_meV_per_atom": -72}, "structure": {"cell": {"a": 4.327, "c": 16.38}, "sites": [["La", "4e", 0, 0, 0.174], ["Sc", "4c", 0, 0.5, 0], ["Ge", "4e", 0, 0, 0.3798], ["O", "2a", 0, 0, 0]], "relaxed_in": "r²SCAN", "before_relaxation": {"source": "a calculated one from the Alexandria database", "space_group": "I4/mmm", "cell": {"a": 4.353, "c": 16.254}, "sites": [["La", "4e", 0, 0, 0.1731], ["Sc", "4c", 0, 0.5, 0], ["Ge", "4e", 0, 0, 0.3777], ["O", "2a", 0, 0, 0]]}}, "notes_on_the_results": {"notes": ["The formation energy is relative to double hcp La, hcp Sc (ferromagnetic in r²SCAN, unlike the real metal; the moments lower it by about 40 meV per atom), diamond Ge and O₂ molecules.", "The relaxed crystal is itself among the listed phases, one from Alexandria."]}, "run_times": {"relaxation_and_ground_state": ["The learned potential PET-MAD, first guess at the structure, which DFT may not use (7 atoms): 14 s on 4 vCPUs (AMD EPYC).", "r²SCAN single point, 9 runs: from 9 s (7 atoms, 243 k-points, light settings) to 46 s (14 atoms, 128 k-points, spin-polarised, light settings) on 4 vCPUs (AMD EPYC), summing to 3.1 min.", "r²SCAN single point, 5 runs (14 atoms, spin-polarised): from 18 s (144 k-points, light settings) to 26 s (288 k-points) on 16 vCPUs (AMD EPYC), summing to 1.7 min.", "r²SCAN relaxation, 2 runs (spin-polarised): 12 s (7 atoms, 243 k-points, 5 steps) and 31 s (14 atoms, 288 k-points, 4 steps) on 16 vCPUs (AMD EPYC).", "r²SCAN single point with band energies (7 atoms, 576 k-points, bands at 157 k-points, spin-polarised): 25 s on 16 vCPUs (AMD EPYC).", "Together these used 59 vCPU-minutes."]}}